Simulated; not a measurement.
{"formula": "Cr32N3", "space_group": "P2/m", "property": "relaxed structure and formation energy", "method": {"name": "r²SCAN", "program": "dft", "known_error": "On magnetic metals in our tests, it missed measured formation enthalpies by 0.08 eV per atom and volumes by 2% on average. Its competing phases and elements may have used any of our builds. Put on one zero, their energies agreed within 0.13 meV per atom in nine of ten, but about one magnetic run in fifty ended in another state."}, "notes": ["A learned potential took the relaxation's first steps, and DFT finished it. No distortion of lower symmetry was looked for, except any that an order of spins or orbitals brings, so the crystal may be unstable against one.", "The hull is built from a list of measured and predicted phases of these elements, in the same method. Most of those were relaxed by a learned potential and then loosely by DFT, which in a few left the potential's cell as it was.", "In our tests the cohesive energies of 22 transition metals missed by 0.4 eV per atom on average, and a compound carries its elements' errors in proportion.", "The states at the Fermi level are averaged over about 0.1 eV.", "A label such as Cr1 counts that element's sites, in the structure's order.", "The formation energy is relative to antiferromagnetic bcc Cr and N₂ molecules.", "Our list of phases has no other structure of this formula, so none was compared.", "r²SCAN can give a metal moments that are too large, or that the real one lacks, and can choose the wrong order.", "r²SCAN's large moments on Cr made several metals' volumes over 5% too large in our tests.", "r²SCAN puts the magnetic metals Cr, Fe and Co too low in energy beside many of their compounds, so this crystal's energy above the hull may be too high."], "values": {"formation_energy_eV_per_atom": -0.061, "energy_above_hull_meV_per_atom": 87, "cohesive_energy_eV_per_atom": 3.66, "band_gap_eV": 0.0, "states_at_fermi_level_per_eV_per_atom": 0.37, "unenhanced_sommerfeld_coefficient_mJ_per_K2_per_mol_of_atoms": 0.87, "density_g_per_cm3": 6.54, "volume_Å3_per_atom": 12.37, "magnetic_order": "ferrimagnetic", "kind_of_order_is_decided_in_this_method": true, "net_moment_μB_per_formula_unit": 1.62, "dimensions_of_bonding": 3, "is_polar": false, "nearest_neighbours_Å": {"Cr–N": 1.91, "Cr–Cr": 2.44}, "neighbours": {"Cr1, Cr6, Cr12 and Cr16": "12 Cr at 2.45 to 3.01 Å", "Cr2": "13 Cr (8 at 2.46 to 2.59 and 5 at 2.95 to 2.99 Å)", "Cr3": "14 Cr (8 at 2.57 to 2.59 and 6 at 2.95 to 3.07 Å)", "Cr4 and Cr13": "1 N at 1.91 to 1.92 Å and 13 Cr (4 at 2.45 to 2.46 and 9 at 2.76 to 2.99 Å)", "Cr5, Cr8 and Cr9": "2 N at 1.99 to 2.00 Å (95 to 96° apart) and 12 Cr at 2.65 to 3.02 Å", "Cr7": "13 Cr at 2.44 to 3.00 Å", "Cr10": "14 Cr at 2.57 to 2.99 Å", "Cr11": "13 Cr at 2.56 to 3.01 Å", "Cr14": "1 N at 1.92 Å and 13 Cr at 2.44 to 2.95 Å", "Cr15": "14 Cr at 2.54 to 3.11 Å", "N1 and N2": "6 Cr at 1.91 to 2.00 Å [NCr₆ octahedron, angles 84 to 96°]"}, "lowest_mixture_of_other_formulas": [{"formula": "Cr", "share_of_atoms": 0.829}, {"formula": "CrN", "space_group": "Fm-3m", "share_of_atoms": 0.171, "formation_energy_eV_per_atom": -0.862, "structure_is_from": "the Materials Project"}], "energy_above_that_mixture_meV_per_atom": 87}, "structure": {"cell": {"a": 8.568, "b": 2.949, "c": 17.133, "beta": 91.23}, "sites": [["Cr", "2m", 0.1072, 0, 0.8132], ["Cr", "2m", 0.1246, 0, 0.3173], ["Cr", "2m", 0.1271, 0, 0.5644], ["Cr", "2m", 0.1614, 0, 0.0797], ["Cr", "2m", 0.3768, 0, 0.6918], ["Cr", "2m", 0.3672, 0, 0.9423], ["Cr", "2m", 0.3718, 0, 0.4418], ["Cr", "2m", 0.3985, 0, 0.1959], ["Cr", "2n", 0.1073, 0.5, 0.9446], ["Cr", "2n", 0.1203, 0.5, 0.4415], ["Cr", "2n", 0.1192, 0.5, 0.6882], ["Cr", "2n", 0.1367, 0.5, 0.1937], ["Cr", "2n", 0.334, 0.5, 0.8281], ["Cr", "2n", 0.3533, 0.5, 0.3283], ["Cr", "2n", 0.3757, 0.5, 0.5627], ["Cr", "2n", 0.3882, 0.5, 0.0654], ["N", "1a", 0, 0, 0], ["N", "2n", 0.4883, 0.5, 0.7489]], "relaxed_in": "r²SCAN", "before_relaxation": {"source": "a guess, made by putting other elements into another crystal's structure, and relaxing or resizing it with learned potentials", "space_group": "P2/m", "cell": {"a": 8.287, "b": 2.841, "c": 16.569, "beta": 90.99}, "sites": [["Cr", "2m", 0.1079, 0, 0.8098], ["Cr", "2m", 0.1238, 0, 0.3195], ["Cr", "2m", 0.1246, 0, 0.5623], ["Cr", "2m", 0.1615, 0, 0.0815], ["Cr", "2m", 0.369, 0, 0.6849], ["Cr", "2m", 0.3693, 0, 0.9411], ["Cr", "2m", 0.3713, 0, 0.4435], ["Cr", "2m", 0.3955, 0, 0.1968], ["Cr", "2n", 0.1117, 0.5, 0.942], ["Cr", "2n", 0.119, 0.5, 0.4426], ["Cr", "2n", 0.1198, 0.5, 0.6843], ["Cr", "2n", 0.134, 0.5, 0.1961], ["Cr", "2n", 0.3328, 0.5, 0.8264], ["Cr", "2n", 0.3525, 0.5, 0.3314], ["Cr", "2n", 0.3731, 0.5, 0.5615], ["Cr", "2n", 0.3872, 0.5, 0.0654], ["N", "1a", 0, 0, 0], ["N", "2n", 0.4865, 0.5, 0.7459]]}}, "notes_on_the_results": {"notes": ["The relaxed crystal is itself among the listed phases, one built by analogy with a form of V₃₂N₃."]}, "run_times": {"relaxation_and_ground_state": ["The learned potential PET-OMat, first guess at the structure, which DFT may not use (35 atoms): 14 s on 4 vCPUs (AMD EPYC).", "r²SCAN single point (35 atoms, 24 k-points, spin-polarised): 16 min on 16 vCPUs (Intel Xeon).", "r²SCAN single point, 2 runs (35 atoms, spin-polarised, light settings): 21 min (64 k-points) and 33 min (72 k-points) on 32 vCPUs (Intel Xeon).", "r²SCAN relaxation, 3 runs (spin-polarised): from 5.4 min (35 atoms, 110 k-points, 7 steps) to 6.8 min (70 atoms, 54 k-points, 8 steps) on 16 vCPUs, summing to 18 min.", "r²SCAN single point, 78 runs: from 24 s (35 atoms, 96 k-points, spin-polarised, light settings) to 7.7 min (35 atoms, 72 k-points, spin-polarised, light settings) on 16 vCPUs, summing to 3.1 h.", "r²SCAN single point, with its SCF unconverged, 2 runs (35 atoms, spin-polarised, light settings): 6.5 min (64 k-points) and 8.3 min (72 k-points) on 16 vCPUs (AMD EPYC).", "r²SCAN single point with band energies (35 atoms, 216 k-points, bands at 169 k-points, spin-polarised): 97 s on 16 vCPUs (AMD EPYC).", "Together these used 91 vCPU-hours."]}}